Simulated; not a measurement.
{"formula": "Mg3Ni2Si3", "space_group": "Cmcm", "property": "electric field gradients and quadrupole couplings", "method": {"name": "r²SCAN", "program": "our DFT code", "known_error": "In our tests on 74 crystals, 83 quadrupole couplings of various elements lay typically 10% from the measured ones, and within 25% four times in five, though small ones can be far off."}, "notes": ["The gradients are for atoms at rest. Vzz is the tensor's principal value of largest size. A coupling is the size of eQVzz/h, for the isotope's tabulated quadrupole moment Q (Stone, IAEA, INDC(NDS)-0833, 2021). A site's number counts its element's sites in the structure's order.", "The gradient at Ni is less sure than the known error says. In our repeats of gradients over 0.3 × 10²¹ V/m² that passed our other checks, our DFT code's and VASP's sizes differed by over a quarter at 17 of 48 sites of Ni and 12 of 44 of Ir, against 4% of all others."], "caution": "Some of these results are doubtful; see the notes after them.", "values": {"sites": {"Mg1": {"Vzz_1e21_V_per_m2": -0.48, "asymmetry": 0.87, "Vzz_axis": "along c (towards a neighbouring Si)", "isotope": "25Mg", "quadrupole_coupling_size_MHz": 2.31, "highest_NQR_line_MHz": 0.624}, "Mg2": {"Vzz_1e21_V_per_m2": 0.53, "asymmetry": 0.85, "Vzz_axis": "towards a neighbouring Ni", "isotope": "25Mg", "quadrupole_coupling_size_MHz": 2.56, "highest_NQR_line_MHz": 0.695}, "Ni": {"Vzz_1e21_V_per_m2": 2.15, "asymmetry": 0.69, "isotope": "61Ni", "quadrupole_coupling_size_MHz": 8.4, "highest_NQR_line_MHz": 4.52}, "Si1": {"Vzz_1e21_V_per_m2": 1.17, "asymmetry": 0.36}, "Si2": {"Vzz_1e21_V_per_m2": -2.11, "asymmetry": 0.56}}}, "structure": {"cell": {"a": 3.969, "b": 9.447, "c": 12.873}, "sites": [["Mg", "4c", 0, 0.1312, 0.25], ["Mg", "8f", 0, 0.4208, 0.1158], ["Ni", "8f", 0, 0.2893, 0.5953], ["Si", "4c", 0, 0.835, 0.25], ["Si", "8f", 0, 0.1205, 0.0362]], "relaxed_in": "r²SCAN", "starting_structure": "a guess, made by putting other elements into a known structure and scaling its cell"}, "ground_state": {"method": "r²SCAN", "program": "our DFT code", "energy_above_hull_meV_per_atom": 18, "magnetic_order": "none"}, "notes_on_the_results": {"notes": ["At Ni, Si1 and Si2, a coarser mesh of k-points may change the gradient by up to a quarter, or by 0.04 × 10²¹ V/m² where it is small.", "Where the asymmetry is near 1, Vzz's sign and axis say little."]}, "run_times": {"this_property": ["Our DFT code, r²SCAN single point with electric field gradients, 2 runs (16 atoms): 13 s (480 k-points) and 19 s (864 k-points) on 16 vCPUs (AMD EPYC)."]}}